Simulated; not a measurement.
{"formula": "ZnS", "space_group": "F-43m", "property": "the cohesive energy, and the share of it that comes from correlation", "method": {"name": "AFQMC on cohesion, starting from the crystal as relaxed in r²SCAN", "program": "Our DFT code; VASP 6.6.1", "as_run": ["Our DFT code calculated the energy by auxiliary-field quantum Monte Carlo (AFQMC) for the structure that r²SCAN relaxed, in a supercell of 8 atoms at one k-point, with a basis made from PBEsol's orbitals. VASP carried it to the infinite crystal by the random-phase approximation (RPA) on Hartree–Fock orbitals."], "by_quantity": ["cohesive energy: AFQMC"], "in_general": "Auxiliary-field quantum Monte Carlo (AFQMC), without a constraint, in a supercell of up to 168 electrons, carried to the infinite crystal by Hartree–Fock and the random-phase approximation (RPA). It leaves out vibrations and spin–orbit coupling. Our DFT code does the random walk, with harder atomic datasets than a ground state's, at their own cutoff. VASP gives Hartree–Fock and the RPA. Our own scripts choose the supercells, extrapolate in the basis and the k-mesh, and add the parts.", "caveats": ["The error is judged from tests against measurements, the walk's noise and the supercell's shape."]}, "notes": ["Our DFT code calculated the energy by auxiliary-field quantum Monte Carlo (AFQMC) for the structure that r²SCAN relaxed, in a supercell of 8 atoms at one k-point, with a basis made from PBEsol's orbitals. VASP carried it to the infinite crystal by the random-phase approximation (RPA) on Hartree–Fock orbitals.", "The error is judged from tests against measurements, the walk's noise and the supercell's shape. Much of it cancels between two forms of one formula, whose corrections have differed by about 0.02 eV per atom in our runs. The walk had 234 orbitals, and was carried to a complete basis by walking with more for each electron in a cell of 2 atoms."], "caution": "Some of these results are doubtful; see the notes after them.", "structure": {"cell": {"a": 5.39}, "sites": [["Zn", "4a", 0, 0, 0], ["S", "4c", 0.25, 0.25, 0.25]], "relaxed_in": "r²SCAN", "starting_structure": "a measured one from the Crystallography Open Database"}, "values": {"cohesive_energy_by_AFQMC_in_eV_per_atom": 3.21, "correction_by_AFQMC_to_the_cohesive_energy_in_eV_per_atom": 0.02, "share_of_the_cohesive_energy_that_comes_from_correlation_in_%": 37}, "notes_on_the_results": {"notes": ["Cohesive energy by AFQMC: 3.21 ± 0.06 eV per atom, from free atoms that are calculated in the same way, without zero-point motion.", "r²SCAN itself gives 3.19 eV per atom, so the correction by AFQMC is 0.02 ± 0.06.", "That correction is no more than its error, so it doesn't settle whether the two methods disagree.", "On the same structure, Hartree–Fock gives 2.03 eV per atom, and with the RPA's correlation on its orbitals it gives 2.95. The walk adds 0.26 to that, since the RPA overstates the free atoms' correlation more than the crystal's. So correlation gives 37 ± 1% of the cohesive energy."], "on_the_method": {"uncertainty_of_the_calculation": {"cohesive energy": "0.06 eV per atom"}}}, "run_times": {"this_calculation": ["Our DFT code, PBEsol ground state (2 atoms, 80 k-points): 6 s on 4 vCPUs (Intel Xeon).", "Our DFT code, free-projection AFQMC energy with its PBEsol orbitals (8 atoms, 1 k-point, 72 correlated electrons, 234 orbitals, statistical error of 1.4 meV per atom): 11 min on 32 vCPUs (Intel Xeon).", "Our DFT code, free-projection AFQMC energy with its PBEsol orbitals, 3 runs (2 atoms, 1 k-point, 18 correlated electrons): from 19 s (59 orbitals, statistical error of 2.2 meV per atom) to 9.0 min (207 orbitals, statistical error of 2.2 meV per atom) on 16 vCPUs (Intel Xeon), summing to 11 min."]}}